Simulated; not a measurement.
{"material": "Ru(0001) on TiO₂(110) (rutile structure)", "family": "metal films on oxides and halides", "design": {"metal": "Ru(0001)", "substrate": "TiO2(110)"}, "interface": "Ru(0001) on TiO₂(110) (rutile structure)", "metal_structure": "hcp", "model": "A clean film on a clean face, at 0 K. It is strained to a common cell with at least six of its atoms to a layer, and never to a smaller one or a multiple of that, even where the two lattices match, so it usually meets the face at many different sites. The work of adhesion is the work to part them, or twice the metal's surface energy if that is less. The contact angle follows from it by the Young–Dupré equation.", "method": "r²SCAN+rVV10 with PAW, in the DFT code. The film was then moved to slabs of six and of seven layers, relaxed beforehand in the face's smallest cell. The work to part is the mean on those two, and the DFT structure and the distances are on seven layers. The ceramic's surface energy is the mean for slabs of six and of seven layers, which give 0.87 and 0.96 J/m², by r²SCAN+rVV10, with its own PAW datasets and a smooth cutoff centred on 540 eV. Those two had every atom free, 0.05 eV of smearing and a dipole correction. Each material's crystal, the ceramic's surface energy, the metal's and an insulator's band edges were calculated once beforehand, and aren't among this design's timed runs. The crystals and edges are from the DFT code, and a surface energy whose method isn't given above is from the DFT code.", "check_against_measurements": {"summary": "The work of adhesion was compared with published wetting, mostly read at second hand (Harding 1970, Ogino 1973, Li 1992, Gladkikh 2015, and others). Nearly all is of liquid drops, whose works were divided by 0.78, the median ratio of the liquids' measured tensions to the calculated surface energies. On 46 pairs, changes were 0.73 J/m² off, against 0.84 for predicting none, but changes of substrate alone were no better than predicting none, and Fe, Co and Ni on silica came out about 1 J/m² too low. So the least change is supported only for a change of metal. A single contact angle, fitted to all pairs, does better, at 0.60. Pairs that reacted in the laboratory were left out, though some are allowed here, such as Ti on MgO. The angle was not scored, and the height and the barrier are unchecked. Three pairs that were found later, on Y₂O₃ and BaTiO₃, were missed by 0.4 to 0.6 J/m², and leave those figures nearly as they are. Only 16 of the listed crystals were compared, so the rest are unchecked, as are films of Sb, Bi and compounds.", "properties": {"work of adhesion": {"bar": "missed, with an error in a change of 0.73 J/m² where at most 0.45 was allowed, and 73% of signs right where 80% were needed", "least_change_taken_as_resolved": "0.8 J/m²"}}, "failed": {"a work of adhesion's change between two substrates": "an error in a change of 0.68 J/m², against a bar of 0.45 and 0.60 for predicting no change"}}, "warnings": ["There is no Hubbard U, and no spin unless the metal is a magnet, so electrons that pass to the oxide's cations are poorly described."], "caution": "Some of these results are doubtful; see the notes after them.", "work_of_adhesion_J_per_m2": 1.21, "work_to_part_J_per_m2": 1.21, "work_to_part_before_sides_relax_J_per_m2": null, "work_to_part_by_PET_MAD_J_per_m2": null, "given_back_as_sides_relax_J_per_m2": null, "contact_angle_degrees": 129, "metal_surface_energy_J_per_m2": 3.24, "ceramic_surface_energy_mean_of_both_faces_J_per_m2": 0.91, "first_layer_above_highest_ceramic_atom_angstrom": 1.76, "first_layer_to_nearest_ceramic_atom": {"Ru–O": {"least_angstrom": 1.99, "mean_angstrom": 2.55, "film_atoms": 12, "film_atoms_near_the_least": 5, "near_means_within_angstrom": 0.35}, "Ru–Ti": {"least_angstrom": 3.04, "mean_angstrom": 3.35, "film_atoms": 12, "film_atoms_near_the_least": 7, "near_means_within_angstrom": 0.35}}, "in_the_top_angstrom_of_a_cell_of_the_bare_face": "1 O", "area_angstrom2": 76.5, "film_principal_strains": [0.019, -0.0054], "angle_as_laid_between_film_shortest_in_plane_bond_and_face_shortest_repeat_degrees": 23.7, "k_mesh": [4, 3, 1], "electron_barrier_with_HSE06_edges_eV": null, "ceramic_HSE06_gap_on_its_mesh_eV": 3.39, "barrier_range_over_the_middle_atoms_eV": null, "barrier_definition": "The bulk's HSE06 conduction edge, lined up on the electrostatic potential at the slab's middle atoms, less the slab's r²SCAN+rVV10 Fermi level. The range is the span of those atoms' line-ups. That span is between single sites of a thin, relaxed slab, and isn't the mean's error. In 173 test designs the innermost atoms alone moved the mean by at most about 0.25 eV.", "bulk_HSE06_and_r2SCAN_edges_seconds_on_16_CPUs": 7, "structure_relaxed_by_PET_MAD": {"cell_angstrom": [[-6.482, 2.952, 0.0], [-6.482, -8.855, 0.0], [0.0, 0.0, 28.226]], "elements": ["O", "O", "O", "O", "Ti", "Ti", "Ti", "Ti", "Ti", "Ti", "Ti", "Ti", "O", "O", "O", "O", "O", "O", "O", "O", "O", "O", "O", "O", "O", "O", "O", "O", "Ti", "Ti", "Ti", "Ti", "Ti", "Ti", "Ti", "Ti", "O", "O", "O", "O", "O", "O", "O", "O", "O", "O", "O", "O", "O", "O", "O", "O", "Ti", "Ti", "Ti", "Ti", "Ti", "Ti", "Ti", "Ti", "O", "O", "O", "O", "O", "O", "O", "O", "O", "O", "O", "O", "Ru", "Ru", "Ru", "Ru", "Ru", "Ru", "Ru", "Ru", "Ru", "Ru", "Ru", "Ru", "Ru", "Ru", "Ru", "Ru", "Ru", "Ru", "Ru", "Ru", "Ru", "Ru", "Ru", "Ru", "Ru", "Ru", "Ru", "Ru", "Ru", "Ru", "Ru", "Ru", "Ru", "Ru", "Ru", "Ru", "Ru", "Ru", "Ru", "Ru", "Ru", "Ru", "Ru", "Ru", "Ru", "Ru", "Ru", "Ru"], "positions_angstrom": [[-9.721, -5.894, 5.5], [-9.721, -2.942, 5.5], [-3.239, 0.01, 5.5], [-3.239, -2.942, 5.5], [-6.48, -5.902, 6.844], [-6.48, -2.95, 6.844], [-12.962, -5.902, 6.844], [-6.48, 0.002, 6.844], [-9.721, -4.412, 6.58], [-3.239, -4.412, 6.58], [-9.721, -7.364, 6.58], [-3.239, -1.46, 6.58], [-11.76, -4.42, 6.556], [-5.279, -4.42, 6.556], [-5.279, 1.484, 6.556], [-5.279, -1.468, 6.556], [-7.681, -4.42, 6.554], [-7.681, -1.468, 6.554], [-7.681, -7.371, 6.554], [-1.199, -1.468, 6.554], [-9.721, -5.902, 8.021], [-9.721, -2.95, 8.021], [-3.239, 0.001, 8.021], [-3.239, -2.95, 8.021], [-6.482, -5.902, 8.69], [-6.482, -2.95, 8.69], [-6.482, -8.854, 8.69], [-6.482, 0.002, 8.69], [-9.723, -5.904, 9.963], [-9.723, -2.952, 9.963], [-3.241, 0.0, 9.963], [-3.241, -2.952, 9.963], [-6.482, -4.428, 9.963], [-6.482, -1.476, 9.963], [-6.482, -7.38, 9.963], [-6.482, 1.476, 9.963], [-8.454, -4.428, 9.963], [-8.454, -1.476, 9.963], [-8.454, -7.38, 9.963], [-1.972, -1.476, 9.963], [-10.991, -4.428, 9.963], [-4.509, -4.428, 9.963], [-4.509, 1.476, 9.963], [-4.509, -1.476, 9.963], [-6.48, -5.917, 11.287], [-6.481, -2.954, 11.27], [-6.479, -8.849, 11.288], [-6.482, 0.003, 11.275], [-9.73, -5.887, 12.023], [-9.728, -2.995, 11.985], [-3.227, -0.014, 11.998], [-3.247, -2.918, 11.992], [-6.497, -5.914, 13.163], [-6.443, -2.961, 13.157], [-6.46, -8.858, 13.171], [-6.518, -0.003, 13.161], [-9.705, -4.443, 13.381], [-3.233, -4.458, 13.117], [-9.73, -7.398, 13.174], [-3.245, -1.493, 13.345], [-11.725, -4.444, 13.487], [-5.238, -4.432, 13.292], [-5.229, 1.474, 13.32], [-5.247, -1.469, 13.382], [-7.717, -4.43, 13.384], [-7.734, -1.483, 13.295], [-7.728, -7.385, 13.385], [-1.235, -1.475, 13.403], [-9.682, -5.937, 14.58], [-9.77, -2.863, 14.458], [-3.24, -0.005, 14.491], [-3.255, -3.002, 14.573], [-9.537, 2.306, 16.409], [-6.824, 1.917, 16.365], [-10.645, 4.739, 16.401], [-11.131, -0.015, 16.331], [-8.474, -0.228, 16.343], [-12.286, 2.43, 16.385], [-12.781, -2.187, 16.393], [-10.059, -2.533, 16.412], [-13.814, 0.242, 16.399], [-14.327, -4.434, 16.382], [-11.761, -4.662, 16.367], [-15.469, -2.048, 16.396], [-10.955, 1.534, 18.43], [-8.264, 1.298, 18.43], [-12.044, 4.001, 18.427], [-12.566, -0.633, 18.436], [-9.882, -0.919, 18.431], [-13.666, 1.814, 18.428], [-14.188, -2.877, 18.443], [-11.512, -3.114, 18.446], [-15.27, -0.432, 18.445], [-9.339, 3.782, 18.45], [-13.118, -5.346, 18.433], [-16.918, -2.617, 18.447], [-9.529, 2.208, 20.598], [-6.828, 1.962, 20.598], [-10.61, 4.668, 20.598], [-11.15, -0.006, 20.598], [-8.449, -0.252, 20.598], [-12.23, 2.454, 20.598], [-12.77, -2.22, 20.598], [-10.069, -2.466, 20.598], [-13.85, 0.24, 20.598], [-14.391, -4.434, 20.598], [-11.69, -4.68, 20.598], [-15.471, -1.974, 20.598], [-10.97, 1.552, 22.726], [-8.269, 1.306, 22.726], [-12.05, 4.012, 22.726], [-12.59, -0.662, 22.726], [-9.889, -0.908, 22.726], [-13.67, 1.798, 22.726], [-14.211, -2.876, 22.726], [-11.51, -3.122, 22.726], [-15.291, -0.416, 22.726], [-9.349, 3.766, 22.726], [-13.13, -5.336, 22.726], [-16.911, -2.63, 22.726]]}, "structure_relaxed_by_DFT": {"cell_angstrom": [[-6.482, 2.952, 0.0], [-6.482, -8.855, 0.0], [0.0, 0.0, 41.21]], "elements": ["O", "O", "O", "O", "Ti", "Ti", "Ti", "Ti", "Ti", "Ti", "Ti", "Ti", "O", "O", "O", "O", "O", "O", "O", "O", "O", "O", "O", "O", "O", "O", "O", "O", "Ti", "Ti", "Ti", "Ti", "Ti", "Ti", "Ti", "Ti", "O", "O", "O", "O", "O", "O", "O", "O", "O", "O", "O", "O", "O", "O", "O", "O", "Ti", "Ti", "Ti", "Ti", "Ti", "Ti", "Ti", "Ti", "O", "O", "O", "O", "O", "O", "O", "O", "O", "O", "O", "O", "O", "O", "O", "O", "Ti", "Ti", "Ti", "Ti", "Ti", "Ti", "Ti", "Ti", "O", "O", "O", "O", "O", "O", "O", "O", "O", "O", "O", "O", "O", "O", "O", "O", "Ti", "Ti", "Ti", "Ti", "Ti", "Ti", "Ti", "Ti", "O", "O", "O", "O", "O", "O", "O", "O", "O", "O", "O", "O", "O", "O", "O", "O", "Ti", "Ti", "Ti", "Ti", "Ti", "Ti", "Ti", "Ti", "O", "O", "O", "O", "O", "O", "O", "O", "O", "O", "O", "O", "O", "O", "O", "O", "Ti", "Ti", "Ti", "Ti", "Ti", "Ti", "Ti", "Ti", "O", "O", "O", "O", "O", "O", "O", "O", "O", "O", "O", "O", "Ru", "Ru", "Ru", "Ru", "Ru", "Ru", "Ru", "Ru", "Ru", "Ru", "Ru", "Ru", "Ru", "Ru", "Ru", "Ru", "Ru", "Ru", "Ru", "Ru", "Ru", "Ru", "Ru", "Ru", "Ru", "Ru", "Ru", "Ru", "Ru", "Ru", "Ru", "Ru", "Ru", "Ru", "Ru", "Ru", "Ru", "Ru", "Ru", "Ru", "Ru", "Ru", "Ru", "Ru", "Ru", "Ru", "Ru", "Ru"], "positions_angstrom": [[-9.676, -5.872, 5.548], [-9.676, -2.92, 5.547], [-3.194, 0.032, 5.548], [-9.676, 0.032, 5.547], [-6.436, -5.871, 7.05], [-6.435, -2.919, 7.05], [0.047, 0.033, 7.05], [-6.435, 0.033, 7.049], [-9.677, -4.396, 6.607], [-9.677, -1.444, 6.607], [-3.195, 1.508, 6.608], [-9.676, 1.508, 6.608], [-11.696, -4.395, 6.71], [-11.696, -1.444, 6.71], [-5.214, 1.508, 6.71], [-11.696, 1.508, 6.71], [-7.656, -4.396, 6.712], [-7.656, -1.444, 6.712], [-1.174, 1.508, 6.712], [-7.656, 1.508, 6.712], [-9.676, -5.871, 8.096], [-9.676, -2.919, 8.096], [-3.194, 0.033, 8.096], [-9.676, 0.033, 8.096], [-6.422, -5.86, 21.888], [-6.425, -2.922, 21.883], [0.057, 0.041, 21.885], [-6.43, 0.044, 21.876], [-9.671, -5.851, 23.113], [-9.671, -2.918, 23.052], [-3.176, 0.034, 23.115], [-9.665, 0.054, 23.086], [-6.424, -4.396, 23.125], [-6.428, -1.442, 23.076], [0.049, 1.531, 23.11], [-6.413, 1.517, 23.079], [-8.383, -4.394, 23.14], [-8.392, -1.438, 23.163], [-1.906, 1.518, 23.149], [-8.383, 1.52, 23.121], [-10.948, -4.397, 23.118], [-10.942, -1.436, 23.17], [-4.465, 1.514, 23.156], [-10.949, 1.524, 23.128], [-6.416, -5.892, 24.475], [-6.421, -2.901, 24.438], [0.055, 0.049, 24.47], [-6.433, 0.05, 24.438], [-9.681, -5.832, 25.11], [-9.698, -2.999, 25.076], [-3.151, 0.007, 25.094], [-9.659, 0.123, 25.091], [-6.444, -5.869, 26.367], [-6.377, -2.923, 26.288], [0.076, 0.04, 26.306], [-6.476, 0.034, 26.278], [-9.646, -4.385, 26.521], [-9.657, -1.466, 26.136], [-3.213, 1.501, 26.246], [-9.678, 1.501, 26.528], [-11.668, -4.423, 26.749], [-11.656, -1.431, 26.377], [-5.164, 1.512, 26.423], [-11.674, 1.541, 26.558], [-7.668, -4.381, 26.519], [-7.688, -1.438, 26.382], [-1.189, 1.509, 26.524], [-7.653, 1.527, 26.637], [-9.621, -5.936, 27.658], [-9.693, -2.774, 27.528], [-3.198, 0.086, 27.586], [-9.712, -0.08, 27.64], [-3.186, -5.869, 18.614], [-3.187, -2.913, 18.614], [3.295, 0.037, 18.616], [-3.188, 0.036, 18.617], [-6.422, -5.868, 19.882], [-6.431, -2.917, 19.875], [0.051, 0.037, 19.879], [-6.428, 0.037, 19.858], [-3.187, -4.379, 19.818], [-3.189, -1.425, 19.85], [3.297, 1.504, 19.83], [-3.187, 1.516, 19.862], [-5.164, -4.392, 19.894], [-5.165, -1.439, 19.899], [1.318, 1.514, 19.899], [-5.166, 1.513, 19.896], [-7.691, -4.391, 19.9], [-7.692, -1.44, 19.898], [-1.208, 1.514, 19.901], [-7.692, 1.513, 19.899], [-3.187, -5.864, 21.16], [-3.188, -2.919, 21.161], [3.296, 0.034, 21.162], [-3.187, 0.04, 21.16], [0.052, -5.869, 15.374], [0.052, -2.916, 15.373], [6.534, 0.035, 15.376], [0.052, 0.036, 15.375], [-3.189, -5.87, 16.535], [-3.19, -2.917, 16.536], [3.294, 0.033, 16.542], [-3.191, 0.035, 16.551], [0.05, -4.395, 16.66], [0.05, -1.437, 16.662], [6.534, 1.51, 16.671], [0.054, 1.513, 16.672], [-1.915, -4.392, 16.631], [-1.915, -1.441, 16.632], [4.567, 1.511, 16.632], [-1.915, 1.512, 16.633], [-4.464, -4.392, 16.635], [-4.464, -1.44, 16.634], [2.018, 1.511, 16.635], [-4.464, 1.512, 16.635], [0.051, -5.867, 17.921], [0.05, -2.916, 17.919], [6.533, 0.036, 17.923], [0.051, 0.035, 17.922], [3.29, -5.869, 12.096], [3.29, -2.917, 12.097], [9.772, 0.034, 12.095], [3.29, 0.034, 12.097], [0.05, -5.872, 13.468], [0.048, -2.92, 13.468], [6.531, 0.032, 13.473], [0.05, 0.032, 13.469], [3.29, -4.388, 13.286], [3.29, -1.441, 13.288], [9.772, 1.513, 13.279], [3.29, 1.51, 13.281], [1.31, -4.394, 13.377], [1.31, -1.441, 13.377], [7.792, 1.51, 13.377], [1.31, 1.51, 13.377], [-1.211, -4.394, 13.378], [-1.211, -1.442, 13.379], [5.271, 1.51, 13.379], [-1.211, 1.51, 13.38], [3.29, -5.87, 14.647], [3.29, -2.918, 14.649], [9.772, 0.034, 14.646], [3.29, 0.034, 14.648], [6.53, -5.87, 8.842], [6.53, -2.919, 8.843], [13.011, 0.033, 8.843], [6.53, 0.033, 8.843], [3.289, -5.871, 9.92], [3.289, -2.919, 9.92], [9.771, 0.032, 9.919], [3.289, 0.032, 9.92], [6.53, -4.394, 10.234], [6.53, -1.442, 10.235], [13.012, 1.51, 10.234], [6.53, 1.509, 10.235], [4.574, -4.394, 10.092], [4.574, -1.442, 10.092], [11.056, 1.509, 10.092], [4.574, 1.51, 10.092], [2.002, -4.394, 10.093], [2.002, -1.443, 10.093], [8.484, 1.509, 10.093], [2.002, 1.509, 10.093], [6.529, -5.87, 11.402], [6.529, -2.918, 11.403], [13.011, 0.034, 11.402], [6.529, 0.034, 11.403], [-9.55, 2.279, 29.465], [-6.834, 1.896, 29.366], [-10.619, 4.727, 29.443], [-11.109, -0.024, 29.383], [-8.492, -0.237, 29.412], [-12.289, 2.414, 29.407], [-12.783, -2.208, 29.42], [-10.048, -2.525, 29.471], [-13.822, 0.225, 29.429], [-14.356, -4.426, 29.424], [-11.744, -4.659, 29.363], [-15.478, -2.056, 29.442], [-10.971, 1.533, 31.477], [-8.248, 1.301, 31.467], [-12.047, 3.996, 31.432], [-12.573, -0.654, 31.459], [-9.884, -0.918, 31.482], [-13.66, 1.798, 31.45], [-14.175, -2.882, 31.467], [-11.518, -3.126, 31.472], [-15.269, -0.434, 31.49], [-9.342, 3.774, 31.489], [-13.122, -5.362, 31.429], [-16.925, -2.626, 31.477], [-9.532, 2.201, 33.583], [-6.832, 1.955, 33.583], [-10.613, 4.661, 33.583], [-11.153, -0.012, 33.583], [-8.452, -0.258, 33.583], [-12.233, 2.447, 33.583], [-12.773, -2.226, 33.583], [-10.072, -2.472, 33.583], [-13.854, 0.234, 33.583], [-14.394, -4.44, 33.583], [-11.693, -4.686, 33.583], [-15.474, -1.98, 33.583], [-10.973, 1.545, 35.71], [-8.272, 1.299, 35.71], [-12.053, 4.005, 35.71], [-12.593, -0.668, 35.71], [-9.892, -0.914, 35.71], [-13.674, 1.791, 35.71], [-14.214, -2.882, 35.71], [-11.513, -3.128, 35.71], [-15.294, -0.422, 35.71], [-9.352, 3.759, 35.71], [-13.133, -5.342, 35.71], [-16.914, -2.636, 35.71]]}, "notes_on_the_results": {"warnings": ["The energies of rutile's (110) slabs swing between odd and even numbers of layers. The work to part is 1.14 J/m² on six layers and 1.28 on seven, and thicker slabs weren't tried under this film."], "why_null": "work_to_part_before_sides_relax_J_per_m2, work_to_part_by_PET_MAD_J_per_m2 and given_back_as_sides_relax_J_per_m2 weren't calculated for the slabs that give the work to part. Values of electron_barrier_with_HSE06_edges_eV and barrier_range_over_the_middle_atoms_eV that aren't known to be sound are left out."}, "run_times": ["search of a film's placings with PET-MAD (120 atoms): 72 s on 16 vCPUs (AMD EPYC).", "r²SCAN+rVV10 relaxation of a slab, 5 runs (48 to 120 atoms): 51 to 554 s each on 16 vCPUs (AMD EPYC, Intel Xeon).", "r²SCAN+rVV10 relaxation of a joined cell, 2 runs (192 to 216 atoms): 384 to 606 s each on 32 vCPUs (AMD EPYC).", "r²SCAN+rVV10 relaxation of a bare slab, 2 runs (144 atoms): 101 to 589 s each on 16 vCPUs (AMD EPYC, Intel Xeon).", "r²SCAN+rVV10 relaxation of a bare film in the DFT code, 4 runs (48 atoms): 81 to 145 s each on 16 vCPUs (AMD EPYC).", "r²SCAN+rVV10 relaxation of a bare slab, 2 runs (168 atoms): 76 to 888 s each on 32 vCPUs (AMD EPYC, Intel Xeon)."]}